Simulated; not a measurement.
{"formula": "La3Co7Al2", "space_group": "R-3m", "property": "altermagnetism and spin splitting", "method": {"name": "r²SCAN", "program": "dft", "known_error": "Its classing of a given order agreed with a second analysis for all 137 antiferromagnets in our tests, so it is as sure as the calculated order and structure."}, "notes": ["The remaining notes are on the crystal's structure and ground state.", "r²SCAN puts the magnetic metals Cr, Fe and Co too low in energy beside many of their compounds, so one that has been made can seem unstable, most of all where that element is among its competing phases.", "r²SCAN can give a metal moments that are too large, or that the real one lacks, and can choose the wrong order."], "values": {"is_altermagnet": false, "largest_spin_moment_within_a_sphere_μB": 1.77}, "structure": {"cell": {"a": 5.335, "c": 23.835}, "sites": [["La", "3a", 0, 0, 0], ["La", "6c", 0, 0, 0.1398], ["Co", "3b", 0, 0, 0.5], ["Co", "18h", 0.174, 0.826, 0.2513], ["Al", "6c", 0, 0, 0.3291]], "relaxed_in": "r²SCAN", "starting_structure": "a guess, made by putting other elements into a known structure and scaling its cell"}, "ground_state": {"method": "r²SCAN", "program": "dft", "energy_above_hull_meV_per_atom": 137, "magnetic_order": "antiferromagnetic"}, "notes_on_the_results": {"notes": ["In the calculated order, spins are parallel out to 2.79 Å, and opposed in all of the Co2–Co2 pairs at 3.91 Å and in none at 4.30 Å. An element's sites are numbered as they come in the structure. The real crystal's pattern can be another.", "It isn't an altermagnet, since a translation takes one spin's atoms to the other's, which makes the two spins' bands the same at every k-point. None of the orders that were searched is one."]}}